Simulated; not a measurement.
{"formula": "Mn4Ta2O9", "space_group": "P-3c1", "property": "orbital make-up of the electronic states", "method": {"name": "r²SCAN+U (U = 1.7 eV on Mn), with Löwdin's projections of the states", "program": "our DFT code", "known_error": "In our tests on eleven compounds of Cr to Ni, VASP's U, which acts on other orbitals than our DFT code's, gave the d states 1 to 9 points more of the valence edge, in one made the lowest empty state another band's, and moved the d states' centre up by up to 0.4 eV and the anion's p down by up to 0.6 in the five where those were compared, while another choice of orbitals often changes a share by 10 to 60% of itself."}, "notes": ["Our DFT code projects the states on free atoms' orbitals, made orthogonal by Löwdin's method, and our own script averages over energy, so counts and shares are approximate.", "A shell's centre is the mean energy of the middle 80% of its filled states, over all its element's atoms, and its marks are the means around their 10% and 90% points. Its count includes its share of the bonds, so a formally empty shell has one too.", "What a shell has below the lowest energy that is counted, as in the 2s bands of N, O and F, is left out, so its count can be short.", "Energies are from the valence-band top, and states are counted down to −12 eV. A shell may have gaps between its marks, so its centre is a mean and needn't be a level. Weight in a distant band can pull a mark far out, and the centre too.", "The U lowers the filled states of the shell that it acts on and raises the empty ones, so these figures depend on its size.", "The shares of the highest filled and the lowest empty state are means over any states that are degenerate with them. Those within 0.3 eV can differ, since a flatter band nearby can outweigh that state.", "The rest of the states lies in shells that aren't named, such as most elements' outer s, or in no orbital, as between the atoms. Most metals' empty p shells aren't projected on, so their neighbours' counts and shares take in part of that weight.", "These states are calculated without spin–orbit coupling, which would split Ta 5d.", "The remaining notes are on the crystal's structure and ground state.", "In our tests on oxides of divalent Mn or Ni, the gap in r²SCAN with a U was mostly too narrow, by up to 1.8 eV.", "r²SCAN+U can choose the wrong magnetic order, or give one to a crystal that really has none."], "structure": {"cell": {"a": 5.324, "c": 14.351}, "sites": [["Mn", "4d", "1/3", "2/3", 0.0185], ["Mn", "4d", "1/3", "2/3", 0.3036], ["Ta", "4c", 0, 0, 0.1432], ["O", "6f", 0.2769, 0, 0.25], ["O", "12g", 0.0274, 0.3353, 0.9139]], "relaxed_in": "r²SCAN+U (U = 1.7 eV on Mn)", "starting_structure": "a calculated one from the Materials Project"}, "values": {"filled_shells": {"Mn 3d": {"electrons_per_atom": 5.2, "centre_eV": -2.35, "lower_mark_eV": -5.0, "upper_mark_eV": -0.3}, "Ta 5d": {"electrons_per_atom": 2.4, "centre_eV": -4.98, "lower_mark_eV": -6.2, "upper_mark_eV": -2.0}, "O 2p": {"electrons_per_atom": 5.1, "centre_eV": -3.78, "lower_mark_eV": -5.9, "upper_mark_eV": -1.4}}, "shares_within_0.3_eV_of_the_valence_band_top_percent": {"Mn 3d": 52, "O 2p": 42, "Ta 5d": 2, "the rest": 3}, "shares_within_0.3_eV_of_the_conduction_band_bottom_percent": {"Ta 5d": 61, "O 2p": 14, "Mn 3d": 13, "the rest": 12}, "shares_of_the_highest_filled_state_percent": {"Mn 3d": 49, "O 2p": 48, "Ta 5d": 1, "the rest": 2}, "shares_of_the_lowest_empty_state_percent": {"Ta 5d": 53, "O 2p": 12, "Mn 3d": 5, "the rest": 30}}, "ground_state": {"method": "r²SCAN+U", "program": "our DFT code", "energy_above_hull_meV_per_atom": 0, "magnetic_order": "antiferromagnetic"}, "run_times": {"this_property": ["Our DFT code, r²SCAN+U single point with density of states (30 atoms, 108 k-points, 576-point k-mesh for the density of states, spin-polarised): 2.8 min on 16 vCPUs (AMD EPYC)."]}}